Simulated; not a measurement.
{"formula": "Ru2SeS3", "space_group": "P2_1", "property": "piezoelectric response", "method": {"name": "r²SCAN, from the Berry phases and stresses of strained cells, the Born charges and the vibrations at Γ, at 0 K", "program": "dft", "known_error": "In our tests of r²SCAN on three crystals like wurtzite, d₃₃ was 2 to 20% from the measured one, and a soft crystal's coefficients, or those whose electrons' and atoms' parts largely cancel, can be much further off."}, "notes": ["The coefficients are the independent ones of one domain, in Voigt's notation, with x along a and y in the plane of a and b. e is for a held strain, and d for a free crystal. Both change sign in the inverted crystal."], "structure": {"cell": {"a": 5.72, "b": 5.721, "c": 5.724, "beta": 90.69}, "sites": [["Ru", "2a", -0.0001, 0, 0.2594], ["Ru", "2a", 0.4925, 0.5082, 0.2515], ["Se", "2a", 0.1172, 0.8889, 0.8667], ["S", "2a", 0.1155, 0.6205, 0.3681], ["S", "2a", 0.3869, 0.1188, 0.3642], ["S", "2a", 0.3878, 0.3928, 0.8591]], "relaxed_in": "r²SCAN", "starting_structure": "a calculated one from the Materials Project"}, "values": {"largest_longitudinal_e_C_per_m2": 0.1, "largest_longitudinal_d_pC_per_N": 0.3, "largest_shear_d_pC_per_N": 0.6, "size_of_hydrostatic_d_pC_per_N": 0.2, "largest_longitudinal_g_mV_m_per_N": 1.5, "largest_thickness_coupling_k2_percent": 0.0, "largest_shear_thickness_coupling_k2_percent": 0.0, "largest_clamped_film_e31f_C_per_m2": 0.09, "largest_harvesting_figure_GPa": 0.05, "e_C_per_m2": {"e14": 0.01, "e16": 0.05, "e21": -0.02, "e22": -0.1, "e23": 0.01, "e25": 0.02, "e34": 0.03, "e36": 0.02}, "d_pC_per_N": {"d14": 0.1, "d16": 0.5, "d21": 0.0, "d22": -0.3, "d23": 0.1, "d25": 0.2, "d34": 0.3, "d36": 0.2}, "elastic_constants_GPa": {"C11": 399, "C12": 60.2, "C13": 60.8, "C22": 398, "C23": 60.1, "C33": 397, "C44": 98.0, "C55": 97.9, "C66": 97.5, "C15": -3.7, "C25": -1.8, "C35": -6.6, "C46": 1.7}}, "ground_state": {"method": "r²SCAN", "program": "dft", "energy_above_hull_meV_per_atom": 25, "magnetic_order": "none"}, "notes_on_the_results": {"notes": ["The longitudinal e is largest in size along b, at −0.10 C/m². Of that, +0.05 comes from the electrons with the atoms held, and −0.15 from the atoms' shifts, to which the vibration at 269 cm⁻¹ (61% Se, 26% Ru and 13% S, by kinetic energy) gives −0.08.", "A plate's most nearly longitudinal thickness vibration has a coupling k² of under 0.1%, however the plate is cut. A shear thickness vibration's k² is under 0.1% in any cut.", "In a film that its substrate holds in the plane, the transverse coefficient e₃₁,f, which is the charge on its faces for a stretch in the plane, is up to 0.09 C/m² in size, with the film's normal along (x, y, z) = (0.73, 0.49, 0.47). With that normal, e₃₁,f is −0.09 C/m² for a stretch along (x, y, z) = (−0.48, 0.87, −0.15), against −0.02 for one across that. Of the −0.09, −0.01 comes from the electrons with the atoms held, and −0.08 from the atoms' shifts, to which the vibration at 245 cm⁻¹ (55% Se and 43% Ru, by kinetic energy) gives −0.14. The harvesting figure e₃₁,f²/ε is up to 0.05 GPa, with the normal along (x, y, z) = (0.73, 0.49, 0.48), where the film's relative permittivity is 18.5.", "In size, the largest longitudinal d is 0.3 pC/N, along b. The largest voltage coefficient g of a plate with electrodes on its faces, which is d over the free crystal's permittivity, both along its normal, is 1.5 mV m/N, along b. The largest shear coefficient of any cut is 0.6 pC/N in size, with the field along (x, y, z) = (0.87, 0.00, 0.48), and the shear in a plane that contains the field. The hydrostatic coefficient, which is the polarisation that an equal pressure on all sides gives, is 0.2 pC/N in size. For a field along the polar axis, in whichever sense gives the larger result, the least of the three principal strain coefficients is −0.1 pC/N. That is no further from zero than its error of 0.8 pC/N, so its sign isn't settled.", "The remaining notes are on the crystal's structure and ground state.", "At its size, the gap in r²SCAN is typically 20 to 40% too narrow, by our tests, and can be under half the real one."]}, "run_times": {"this_property": ["r²SCAN DFPT Γ-point phonons, permittivity and Born charges with their ground state (12 atoms, 128 k-points, further k-points of its own for the field's response): 79 s on 16 vCPUs (AMD EPYC).", "r²SCAN single point with Berry-phase polarisation, 5 runs (12 atoms, 6×6×6 k-mesh): 47 to 62 s each on 4 vCPUs (Intel Xeon), summing to 4.8 min.", "r²SCAN single point with Berry-phase polarisation, 4 runs (12 atoms, 6×6×6 k-mesh): 18 to 31 s each on 16 vCPUs (Intel Xeon), summing to 98 s.", "Together these used 66 vCPU-minutes."]}}